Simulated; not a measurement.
{"formula": "HfSnS3", "space_group": "Pnma", "property": "point defect", "of": {"defect": "Sn on S's site", "site": ["S", "4c", 0.1723, 0.25, 0.4942]}, "method": {"name": "r²SCAN+rVV10 supercell at one k-point, searched from several starting structures in PBEsol, corrected for its size, and set against HSE06's band edges", "program": "VASP 6.6.1, with our DFT code for the band edges and the permittivity, and pydefect 0.10.1 for the correction"}, "notes": ["Charges from +4 to −2 were calculated, in a supercell of 60 atoms whose images lie 9.9 Å apart. There, at one mean-value k-point, away from Γ, VASP relaxed 26 defect structures with PBEsol, and then, with r²SCAN+rVV10, the best at each charge that the defect held. A relaxation stops, often at its first step in the second functional, once it is predicted to gain under 4 meV more in the first or 8 meV in the second, and that gain is counted. One that runs out of steps may have up to 50 meV left. The size correction (after Kumagai and Oba) uses a static permittivity of 15 to 28 by axis. Of three sites it is on the one that is lowest at a charge of −2, by 0.06 and 1.20 eV in PBEsol. Its other charges were started only there, and on another site its levels may differ.", "The remaining notes are on the crystal's structure and ground state.", "The gap in r²SCAN+rVV10 is typically 20 to 30% too narrow, by our tests."], "caution": "Some of these results are doubtful; see the notes after them.", "values": {"host_band_gap_eV": 1.67, "stable_charges": [4, 3, 2, 1, -1, -2], "further_charges_may_be_stable": true, "transition_levels": [{"charges": "+4/+3", "above_valence_band_eV": 0.54, "below_conduction_band_eV": 1.13}, {"charges": "+3/+2", "above_valence_band_eV": 0.64, "below_conduction_band_eV": 1.03}, {"charges": "+2/+1", "above_valence_band_eV": 0.85, "below_conduction_band_eV": 0.82}, {"charges": "+1/-1", "above_valence_band_eV": 1.04, "below_conduction_band_eV": 0.63}, {"charges": "-1/-2", "above_valence_band_eV": 1.29, "below_conduction_band_eV": 0.38}], "formation_energy_with_fermi_level_at_valence_band_top_eV": {"+4": -0.24, "+3": 0.3, "+2": 0.94, "+1": 1.78, "0": 2.83, "-1": 3.86, "-2": 5.15}, "formation_energy_with_fermi_level_in_mid_gap_eV": 2.6, "growth_for_these_energies": {"favours_the_defect": "most", "chemical_potentials_from_elements_at_0_K_eV": {"Sn": 0.0, "S": -1.1}, "in_equilibrium_with": ["elemental Sn", "solid HfS₂ from the Materials Project"]}, "opposite_growth": {"chemical_potentials_from_elements_at_0_K_eV": {"Sn": -0.64, "S": -0.46}, "in_equilibrium_with": ["solid HfS₂ from the Materials Project", "solid SnS₂ from the Materials Project"], "adds_to_formation_energy_eV": 1.28}, "unpaired_electrons": {"+4": 0, "+3": 1, "+2": null, "+1": 1, "-1": 1, "-2": 0}, "capture_of_a_carrier": {"charge_before": 1, "captures": "hole", "zero_phonon_line_eV": 0.85, "relaxation_energy_eV": 0.44, "mean_phonon_energy_meV": 20, "huang_rhys_factor": 22.4, "classical_barrier_to_nonradiative_capture_eV": 0.09, "emission_peak_if_radiative_eV": 0.4, "emission_width_at_300_K_eV": 0.37}}, "structure": {"cell": {"a": 9.232, "b": 3.694, "c": 13.888}, "sites": [["Hf", "4c", 0.1604, 0.25, 0.0498], ["Sn", "4c", 0.0439, 0.25, 0.6712], ["S", "4c", 0.0142, 0.25, 0.8933], ["S", "4c", 0.1723, 0.25, 0.4942], ["S", "4c", 0.2691, 0.25, 0.2158]], "relaxed_in": "r²SCAN+rVV10", "starting_structure": "a measured one from the Crystallography Open Database"}, "ground_state": {"method": "r²SCAN+rVV10", "program": "our DFT code", "energy_above_hull_meV_per_atom": 0, "magnetic_order": "none"}, "notes_on_the_results": {"notes": ["Aligned by the mean electrostatic potential, HSE06's valence-band top lies 0.20 eV below r²SCAN+rVV10's, and its conduction-band bottom 0.21 eV above r²SCAN+rVV10's, whose gap is 1.26 eV with the supercell's settings. These values leave out spin–orbit coupling, which hardly changes the ground state's gap. Unless it is said below, a deep level stays put while those edges move, so its depth changes by that edge's shift.", "The level (+1/−1) takes more than one electron at once, but there the charge 0 lies 0.00 eV higher, so near that a negative U isn't shown.", "At a charge of −2, it has 2 Hf at 2.84 Å, 3 Sn at 2.96 to 3.01 Å and 1 S at 3.42 Å, where S had 2 Hf at 2.53 Å and 1 Sn at 2.73 Å, and lies 0.6 Å off the site. At a charge of −1, with one unpaired electron and 49% of the atoms' spin on two Sn, it has 2 Hf at 2.96 Å, 3 Sn at 3.01 to 3.05 Å and 2 S at 3.45 to 3.59 Å, where S had 2 Hf at 2.53 Å, 1 Sn at 2.73 Å and 1 S at 3.71 Å, and lies 0.6 Å off the site. At a charge of +1, with one unpaired electron and 49% of the atoms' spin on one Sn and one Hf, it has 1 S at 2.73 Å, 2 Sn at 3.01 to 3.05 Å and 2 Hf at 3.16 to 3.21 Å, where S had 2 Hf at 2.53 Å and 1 Sn at 2.73 Å (of which 1 Sn is now 4.36 Å away), and lies 1.2 Å off the site. At a charge of +2, it has 1 S at 2.60 Å and 2 Sn at 2.91 to 3.05 Å, where S had 2 Hf at 2.53 Å and 1 Sn at 2.73 Å (of which 2 Hf are now 3.21 to 3.58 Å away and 1 Sn is now 4.54 Å away), and lies 1.4 Å off the site. At a charge of +3, with one unpaired electron and 60% of the atoms' spin on two Sn and one Hf, it has 1 S at 2.57 Å and 1 Sn at 2.96 Å, where S had 2 Hf at 2.53 Å and 1 Sn at 2.73 Å (of which 2 Hf are now 3.32 to 3.62 Å away and 1 Sn is now 4.61 Å away), and lies 1.5 Å off the site.", "At a charge of +1 the defect can capture a hole from the valence-band top, which frees 0.85 eV. The atoms then move, by 4.8 amu^½ Å in mass-weighted distance, and give 0.44 eV to phonons, so the emission peaks at 0.40 eV. Of that relaxation, 0.12 eV is the correction for the cell's size, mostly for the ions' polarisation beyond it. The motion and its forces are only those within the cell. By the forces that set off that motion, the phonons' mean energy is 20 meV, and so the Huang–Rhys factor is 22. That makes the band 0.22 eV wide at half its height in the cold, and 0.37 eV at 300 K. The two states' parabolas cross 0.09 eV up, which is the classical barrier to capture without light. Any error in HSE06's gap passes into these energies. Stiff modes rule the phonons' mean energy, so the Huang–Rhys factor is a lower bound. In our tests in GaN, this method's emission peaks were 0.15 to 0.9 eV too low.", "The spin isn't settled, since with two unpaired electrons the charge of +2 lies only about 0.05 eV higher than with none.", "With the Fermi level less than 0.06 eV above the valence-band top its energy is below zero, so it would form until it had pushed the Fermi level back.", "The charges +3 and +2 are stable by 0.11 eV at most, which is within this method's error, so they may not all be stable. Its structure at a charge of +4 isn't described here, and may differ by bonds that are broken or made. No charge more positive than +4 was calculated, though it may reach one, so a level may be missing, and the formation energy too high. Each charge's spin was chosen at a k-point that splits degenerate levels, and in PBEsol unless another came close there, so a higher one may be the true one. Only the nearest neighbours are listed, so longer bonds may be left out."], "on_the_method": {"known_error": "This sort of defect wasn't checked systematically, but donors' levels deeper than 0.1 eV were 0.4 eV from measured ones on average, and anion vacancies' 0.6 eV; formation energies were 0.5 eV off for Schottky and Frenkel pairs, nearly all in halides, and a like calculation of neutral oxygen vacancies was 0.8 eV off."}}, "run_times": {"this_property": ["Our DFT code, r²SCAN single point, 2 runs (20 atoms): 7 s (20 k-points) and 30 s (84 k-points) on 4 vCPUs (AMD EPYC).", "Our DFT code, r²SCAN single point with band energies, 2 runs (20 atoms, 20 k-points): 11 s (bands at 20 k-points) and 14 s (bands at 92 k-points) on 16 vCPUs (AMD EPYC).", "Our DFT code, HSE06 single point with band energies (20 atoms, 32 k-points, bands at 4 k-points): 3.8 min on 32 vCPUs (AMD EPYC).", "Our DFT code, r²SCAN single point with band energies (20 atoms, 48 k-points, bands at 4 k-points): 32 s on 4 vCPUs (AMD EPYC).", "Our DFT code, r²SCAN DFPT Γ-point phonons, permittivity and Born charges with their ground state (20 atoms, 60 k-points, further k-points of its own for the field's response): 3.5 min on 16 vCPUs (AMD EPYC).", "pydefect, finite-size charge corrections, 30 runs: 2 to 4 s each on 4 vCPUs, summing to 68 s.", "Its runs, timed or not, include those on the perfect crystal, and any on an element, but not those behind its hull of competing phases."]}}